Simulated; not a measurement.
{"formula": "H6TeO6", "space_group": "P2_1/c", "property": "Bader charges", "method": {"name": "r²SCAN+rVV10, with Bader's analysis of the density", "program": "our DFT code", "known_error": "In our tests on over 100 crystals, our DFT code's and VASP's mean charges of an element differed by 0.01 e in the median, and by about 0.3 e at most, in perchlorates, where our DFT code's match a calculation with all the electrons."}, "notes": ["A Bader charge is not an oxidation state: in a salt it's usually smaller, and in an alloy it also counts how the atoms share the space.", "Our own script averages the atoms' charges, and gives any maximum of the density on a bond between two like atoms of a non-metal or metalloid to those atoms.", "The values leave out spin–orbit coupling.", "The remaining notes are on the crystal's structure and ground state.", "In a crystal of molecules, the gap in r²SCAN+rVV10 was typically 35 to 45% narrower than by G₀W₀ in our tests."], "caution": "The crystal's structure or ground state is in some doubt; see the notes after the results.", "values": {"mean_charges_e": {"H": 0.66, "Te": 3.52, "O": -1.24}, "mean_basin_volumes_Å3": {"H": 1.5, "Te": 8.4, "O": 16.5}}, "structure": {"cell": {"a": 6.402, "b": 9.21, "c": 8.251, "beta": 99.17}, "sites": [["H", "4e", 0.0432, 0.0729, 0.2956], ["H", "4e", 0.2315, 0.7168, 0.5331], ["H", "4e", 0.2431, 0.2021, 0.4879], ["H", "4e", 0.2911, 0.6688, 0.8044], ["H", "4e", 0.3132, 0.5409, 0.2391], ["H", "4e", 0.355, 0.0931, 0.1235], ["Te", "2a", 0, 0, 0], ["Te", "2d", 0.5, 0, 0.5], ["O", "4e", 0.0779, 0.5556, 0.2936], ["O", "4e", 0.1603, 0.6578, 0.6095], ["O", "4e", 0.2312, 0.097, 0.4585], ["O", "4e", 0.2454, 0.1237, 0.0308], ["O", "4e", 0.3594, 0.6769, 0.9207], ["O", "4e", 0.4611, 0.5523, 0.218]], "relaxed_in": "r²SCAN+rVV10", "starting_structure": "a calculated one from the Materials Project"}, "ground_state": {"method": "r²SCAN+rVV10", "program": "our DFT code", "energy_above_hull_meV_per_atom": 0, "magnetic_order": "none"}, "notes_on_the_results": {"notes": ["The basins leave out 3% of the cell, where the density is under 0.001 electrons per bohr³.", "The remaining notes are on the crystal's structure and ground state.", "Learned potentials relaxed some other structures of this formula and put them higher, and DFT didn't calculate them, so one may still be lower."]}, "run_times": {"this_property": ["Our DFT code, r²SCAN+rVV10 single point with Bader charges (52 atoms, 80 k-points): 51 s on 16 vCPUs (Intel Xeon)."]}}